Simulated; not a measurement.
{"film": "amorphous In–Ga–Zn oxide (In:Ga:Zn = 4:1:1)", "defect": "one added H", "method": "Plane-wave PAW DFT in VASP 6.6.1, with the potentials In_d, Ga_d_GW, Zn, O and H, at 450 eV, in a periodic amorphous cell of about 72 metal atoms, made self-consistent at the one k-point (¼, ¼, ¼). Each run begins with a rough one in PBEsol, which in a charged cell gives a BRMIX warning, as it starts from neutral atoms. Every run is a single point at a structure that r²SCAN relaxed in our DFT code, in a cell that a learned potential had quenched. A defect's structure is a minimum from a search about one site. It needn't be the lowest there, nor its charge the stable one. The cell has one defect for about 100 O, and a uniform background cancels any charge. Its O are matched to the perfect film's by the least movement, which also names any vacant site, and a distance from the defect is from the nearest of that site and its H. r²SCAN and LAK are meta-GGAs, and HSE06 is a screened hybrid. A shift is a core electron's binding energy, as XPS sees it, less its element's mean in the perfect cell. An initial-state shift has no hole, and is that of the depth of r²SCAN's 1s level, for the metals too. A shift with the hole comes from the cost in total energy of taking an electron from one atom's O 1s, In 3d, Ga 2p or Zn 2p shell and out of the cell, while the valence electrons relax, without spin, and the atoms and the other core electrons are held. That cost less the 1s level's depth is set against its mean over eight O, or two atoms of that metal, drawn at random from the perfect cell, and the difference is added to the initial-state shift. A defect's cell is aligned with the perfect one on the levels of the half of the atoms that lie furthest from the defect. The atoms described are any hydroxyl's O, the nearest metal to any H on metal and, where electrons are trapped, the nearby metal or pair of metals whose spheres gain most s electrons in r²SCAN. Beside an H, those must also match the metals that hold the electrons in our DFT code. If that leaves no O or no metal, the most changed one is added, which is that within 4 Å whose 1s level the defect moves most, up or down. In, Ga and Zn count as bonded to O within 2.65, 2.35 and 2.5 Å, and to H within 2.45, 2.2 and 2.25, and H to O within 1.3. Sites with no such form, which can be most of them, give no value. Two sites that lead to one form count once, and a quantity is over those that have it in all its methods.", "film's_making": "The film is modelled by 7 cubic, periodic and stoichiometric cells of 174 atoms, with no surface and no hydrogen of their own. A learned potential cooled each from a melt, at 10 K/ps from 1,900 to 700 K, at no pressure. 1 more of this film's cells was dropped for beginning to crystallise. r²SCAN relaxed the cells to zero pressure, though a cube keeps a shear stress of about 1 GPa, and aged them: it put a vacancy (neutral, and +2) or a proton at each O, or a hydride beside each metal atom, relaxed, undid that and relaxed again, and kept any form that was over 0.04 eV lower with no O–O or metal–metal bond. A wider search can still find lower ones. A sputtered or ALD film isn't made so, and its structure may differ.", "known_errors": "An initial-state shift can have the wrong sign beside a defect: in our first 450 or so defects, r²SCAN's hole added 0.4 to 1.0 eV at a hydroxyl, and took 0.3 to 1.0 eV from a metal with trapped electrons, 0.2 ± 0.1 from a hydride's metal and 0.1 ± 0.2 from an O beside a vacancy. Beside a charged defect that was alone, with no free carriers, the shifts would be roughly 0.2 eV higher for each positive charge and lower for each negative one, which can be 100% of them, and that isn't added. The few drawn atoms leave the zero of the shifts with a hole unsure by about 0.04 eV, or 8% of a shift of 0.5 eV. In five defects' cells, a cutoff of 600 eV or four k-points moved r²SCAN's shifts by at most 0.01 eV, or 2% of their mean size. Between gases, such shifts were within about 5% of those of PySCF with all electrons, though each metal had only two or three gases. No larger cell was tried, and no second code has repeated a film.", "lab_check": "Against hydroxyls' measured O 1s shifts in eight crystalline hydroxides and oxyhydroxides, r²SCAN's were 14% (0.16 eV) off on average, mostly too small, which passes our bar of 25%. LAK's and HSE06's were 12% off. In amorphous InGaZnO₄, ZnGa₂O₄ and ZnAl₂O₄, seven separations of O 1s from a metal's line, less the same in that metal's own oxide, were 92% (0.23 eV) off in r²SCAN, which misses that bar, though the sources themselves scatter by 0.1 to 0.3 eV. The shifts of metal–metal bonds in GaSe and InSe had the right sign and were 33% too small, but are too few for a test. No shift at a vacancy or a hydride was checked.", "summary_of": "XPS shifts", "density_g/cm³": 6.37, "cells": 7, "the Ga 2p shift of the most changed metal within 4 Å at charge +1, with the hole, in eV": {"values": 4, "how_many_of_those_are_of_a_form_that": {"leaves a lasting rearrangement of the film": 1, "relaxes to another structure in HSE06": 1}, "mean": {"r²SCAN": 0.19, "LAK": 0.18, "HSE06": 0.2}, "standard_deviation": {"r²SCAN": 0.48, "LAK": 0.53, "HSE06": 0.5}, "least": {"r²SCAN": -0.51, "LAK": -0.6, "HSE06": -0.52}, "most": {"r²SCAN": 0.58, "LAK": 0.62, "HSE06": 0.62}}, "the In 3d shift of a metal with a share of the trapped electrons at charge −1 (with two electrons trapped on metals), with the hole, in eV": {"values": 46, "how_many_of_those_are_of_a_form_that": {"is shallow in r²SCAN, and may ionise in a larger cell": 18, "is of a sort that in HSE06 is almost never as stable as charge +1, except in Ga-rich films with no In": 46, "leaves a lasting rearrangement of the film": 28, "lies over another that a wider search found at its site": 7, "relaxes to another structure in HSE06": 6}, "mean": {"r²SCAN": -0.27, "LAK": -0.3, "HSE06": -0.32}, "standard_deviation": {"r²SCAN": 0.33, "LAK": 0.33, "HSE06": 0.37}, "least": {"r²SCAN": -0.92, "LAK": -0.92, "HSE06": -1.06}, "most": {"r²SCAN": 0.61, "LAK": 0.58, "HSE06": 0.64}, "mean_by_the_atom's_neighbours,_or_for_a_hydroxyl's_H_by_its_O's": {"3 O (13 values)": {"r²SCAN": -0.05, "LAK": -0.09, "HSE06": -0.06}, "4 O (23 values)": {"r²SCAN": -0.38, "LAK": -0.41, "HSE06": -0.45}, "5 O (9 values)": {"r²SCAN": -0.34, "LAK": -0.37, "HSE06": -0.4}}}, "the In 3d shift of the most changed metal within 4 Å at charge +1, with the hole, in eV": {"values": 22, "how_many_of_those_are_of_a_form_that": {"leaves a lasting rearrangement of the film": 6, "relaxes to another structure in HSE06": 2, "lies over another that a wider search found at its site": 4}, "mean": {"r²SCAN": 0.22, "LAK": 0.24, "HSE06": 0.23}, "standard_deviation": {"r²SCAN": 0.27, "LAK": 0.28, "HSE06": 0.29}, "least": {"r²SCAN": -0.39, "LAK": -0.39, "HSE06": -0.4}, "most": {"r²SCAN": 0.74, "LAK": 0.74, "HSE06": 0.79}, "mean_by_the_atom's_neighbours,_or_for_a_hydroxyl's_H_by_its_O's": {"5 O (10 values)": {"r²SCAN": 0.28, "LAK": 0.29, "HSE06": 0.3}, "6 O (12 values)": {"r²SCAN": 0.17, "LAK": 0.19, "HSE06": 0.17}}}, "the In 3d shift of the nearest metal to an H on metal at charge −1, with the hole, in eV": {"values": 15, "how_many_of_those_are_of_a_form_that": {"is of a sort that usually isn't the lowest at this charge": 15, "relaxes to another structure in HSE06": 2, "leaves a lasting rearrangement of the film": 3}, "mean": {"r²SCAN": -0.09, "LAK": -0.1, "HSE06": -0.1}, "standard_deviation": {"r²SCAN": 0.18, "LAK": 0.19, "HSE06": 0.19}, "least": {"r²SCAN": -0.42, "LAK": -0.42, "HSE06": -0.45}, "most": {"r²SCAN": 0.21, "LAK": 0.19, "HSE06": 0.21}, "mean_by_the_atom's_neighbours,_or_for_a_hydroxyl's_H_by_its_O's": {"4 O and 1 H (9 values)": {"r²SCAN": -0.06, "LAK": -0.08, "HSE06": -0.07}, "5 O and 1 H (6 values)": {"r²SCAN": -0.13, "LAK": -0.12, "HSE06": -0.15}}}, "the O 1s shift of a hydroxyl's O at charge +1, with the hole, in eV": {"values": 30, "how_many_of_those_are_of_a_form_that": {"leaves a lasting rearrangement of the film": 8, "relaxes to another structure in HSE06": 3, "lies over another that a wider search found at its site": 6}, "mean": {"r²SCAN": 1.56, "LAK": 1.69, "HSE06": 1.57}, "standard_deviation": {"r²SCAN": 0.41, "LAK": 0.42, "HSE06": 0.42}, "least": {"r²SCAN": 0.81, "LAK": 0.95, "HSE06": 0.79}, "most": {"r²SCAN": 2.37, "LAK": 2.51, "HSE06": 2.39}, "mean_by_the_atom's_neighbours,_or_for_a_hydroxyl's_H_by_its_O's": {"In2 (4 values)": {"r²SCAN": 1.05, "LAK": 1.2, "HSE06": 1.06}, "In2Ga (4 values)": {"r²SCAN": 1.64, "LAK": 1.78, "HSE06": 1.65}, "In2Zn (6 values)": {"r²SCAN": 1.6, "LAK": 1.73, "HSE06": 1.62}, "In3 (11 values)": {"r²SCAN": 1.65, "LAK": 1.8, "HSE06": 1.67}}}, "the O 1s shift of a hydroxyl's O at charge −1 (with two electrons trapped on metals), with the hole, in eV": {"values": 30, "how_many_of_those_are_of_a_form_that": {"is shallow in r²SCAN, and may ionise in a larger cell": 15, "is of a sort that in HSE06 is almost never as stable as charge +1, except in Ga-rich films with no In": 30, "leaves a lasting rearrangement of the film": 16, "lies over another that a wider search found at its site": 4, "relaxes to another structure in HSE06": 3}, "mean": {"r²SCAN": 1.22, "LAK": 1.33, "HSE06": 1.2}, "standard_deviation": {"r²SCAN": 0.54, "LAK": 0.56, "HSE06": 0.56}, "least": {"r²SCAN": 0.43, "LAK": 0.53, "HSE06": 0.4}, "most": {"r²SCAN": 2.72, "LAK": 2.91, "HSE06": 2.78}, "mean_by_the_atom's_neighbours,_or_for_a_hydroxyl's_H_by_its_O's": {"In2 (7 values)": {"r²SCAN": 0.94, "LAK": 1.06, "HSE06": 0.92}, "In2Zn (7 values)": {"r²SCAN": 1.2, "LAK": 1.29, "HSE06": 1.17}, "In3 (7 values)": {"r²SCAN": 1.28, "LAK": 1.39, "HSE06": 1.25}, "InGa (3 values)": {"r²SCAN": 1.46, "LAK": 1.6, "HSE06": 1.46}}}, "the O 1s shift of the most changed O within 4 Å at charge −1, with the hole, in eV": {"values": 28, "how_many_of_those_are_of_a_form_that": {"is of a sort that usually isn't the lowest at this charge": 28, "relaxes to another structure in HSE06": 2, "leaves a lasting rearrangement of the film": 9}, "mean": {"r²SCAN": -0.3, "LAK": -0.31, "HSE06": -0.32}, "standard_deviation": {"r²SCAN": 0.41, "LAK": 0.43, "HSE06": 0.43}, "least": {"r²SCAN": -1.0, "LAK": -1.07, "HSE06": -1.08}, "most": {"r²SCAN": 0.7, "LAK": 0.74, "HSE06": 0.7}, "mean_by_the_atom's_neighbours,_or_for_a_hydroxyl's_H_by_its_O's": {"In2Ga (3 values)": {"r²SCAN": -0.09, "LAK": -0.08, "HSE06": -0.1}, "In2GaZn (3 values)": {"r²SCAN": -0.25, "LAK": -0.28, "HSE06": -0.27}, "In2Zn (4 values)": {"r²SCAN": -0.73, "LAK": -0.75, "HSE06": -0.77}, "In3 (3 values)": {"r²SCAN": -0.31, "LAK": -0.3, "HSE06": -0.31}, "In4 (4 values)": {"r²SCAN": -0.19, "LAK": -0.2, "HSE06": -0.2}, "InGa2 (3 values)": {"r²SCAN": 0.36, "LAK": 0.39, "HSE06": 0.36}}}, "the Zn 2p shift of a metal with a share of the trapped electrons at charge −1 (with two electrons trapped on metals), with the hole, in eV": {"values": 4, "how_many_of_those_are_of_a_form_that": {"is shallow in r²SCAN, and may ionise in a larger cell": 4, "is of a sort that in HSE06 is almost never as stable as charge +1, except in Ga-rich films with no In": 4, "leaves a lasting rearrangement of the film": 1}, "mean": {"r²SCAN": -0.2, "LAK": -0.3, "HSE06": -0.31}, "standard_deviation": {"r²SCAN": 0.21, "LAK": 0.24, "HSE06": 0.23}, "least": {"r²SCAN": -0.4, "LAK": -0.51, "HSE06": -0.51}, "most": {"r²SCAN": 0.01, "LAK": -0.07, "HSE06": -0.11}}, "the Zn 2p shift of the most changed metal within 4 Å at charge +1, with the hole, in eV": {"values": 4, "how_many_of_those_are_of_a_form_that": {"leaves a lasting rearrangement of the film": 1, "lies over another that a wider search found at its site": 2}, "mean": {"r²SCAN": -0.01, "LAK": -0.04, "HSE06": -0.01}, "standard_deviation": {"r²SCAN": 0.41, "LAK": 0.45, "HSE06": 0.42}, "least": {"r²SCAN": -0.47, "LAK": -0.55, "HSE06": -0.47}, "most": {"r²SCAN": 0.36, "LAK": 0.41, "HSE06": 0.35}}, "the Zn 2p shift of the nearest metal to an H on metal at charge −1, with the hole, in eV": {"values": 10, "how_many_of_those_are_of_a_form_that": {"is of a sort that usually isn't the lowest at this charge": 10, "leaves a lasting rearrangement of the film": 4}, "mean": {"r²SCAN": 0.03, "LAK": -0.01, "HSE06": 0.01}, "standard_deviation": {"r²SCAN": 0.19, "LAK": 0.2, "HSE06": 0.21}, "least": {"r²SCAN": -0.26, "LAK": -0.32, "HSE06": -0.28}, "most": {"r²SCAN": 0.35, "LAK": 0.34, "HSE06": 0.35}, "mean_by_the_atom's_neighbours,_or_for_a_hydroxyl's_H_by_its_O's": {"3 O and 1 H (7 values)": {"r²SCAN": -0.04, "LAK": -0.08, "HSE06": -0.07}, "4 O and 1 H (3 values)": {"r²SCAN": 0.18, "LAK": 0.16, "HSE06": 0.17}}}, "the change from the perfect film in the mean initial-state shift of the O other than a hydroxyl's within 4 Å of the defect at charge +1, in eV": {"values": 30, "how_many_of_those_are_of_a_form_that": {"leaves a lasting rearrangement of the film": 8, "relaxes to another structure in HSE06": 3, "lies over another that a wider search found at its site": 6}, "mean": {"r²SCAN": 0.09}, "standard_deviation": {"r²SCAN": 0.08}, "least": {"r²SCAN": -0.12}, "most": {"r²SCAN": 0.27}}, "the change from the perfect film in the mean initial-state shift of the O other than a hydroxyl's within 4 Å of the defect at charge −1 (with two electrons trapped on metals), in eV": {"values": 30, "how_many_of_those_are_of_a_form_that": {"is shallow in r²SCAN, and may ionise in a larger cell": 15, "is of a sort that in HSE06 is almost never as stable as charge +1, except in Ga-rich films with no In": 30, "leaves a lasting rearrangement of the film": 16, "lies over another that a wider search found at its site": 4, "relaxes to another structure in HSE06": 3}, "mean": {"r²SCAN": -0.02}, "standard_deviation": {"r²SCAN": 0.09}, "least": {"r²SCAN": -0.2}, "most": {"r²SCAN": 0.13}}, "the change from the perfect film in the mean initial-state shift of the O within 4 Å of the defect at charge −1, in eV": {"values": 28, "how_many_of_those_are_of_a_form_that": {"is of a sort that usually isn't the lowest at this charge": 28, "relaxes to another structure in HSE06": 2, "leaves a lasting rearrangement of the film": 9}, "mean": {"r²SCAN": -0.06}, "standard_deviation": {"r²SCAN": 0.12}, "least": {"r²SCAN": -0.23}, "most": {"r²SCAN": 0.3}}, "the change from the perfect film in the number of the cell's O other than a hydroxyl's with an initial-state shift of over +0.8 eV at charge +1": {"values": 30, "how_many_of_those_are_of_a_form_that": {"leaves a lasting rearrangement of the film": 8, "relaxes to another structure in HSE06": 3, "lies over another that a wider search found at its site": 6}, "mean": {"r²SCAN": 0.33}, "standard_deviation": {"r²SCAN": 0.66}, "least": {"r²SCAN": 0.0}, "most": {"r²SCAN": 2.0}}, "the change from the perfect film in the number of the cell's O other than a hydroxyl's with an initial-state shift of over +0.8 eV at charge −1 (with two electrons trapped on metals)": {"values": 30, "how_many_of_those_are_of_a_form_that": {"is shallow in r²SCAN, and may ionise in a larger cell": 15, "is of a sort that in HSE06 is almost never as stable as charge +1, except in Ga-rich films with no In": 30, "leaves a lasting rearrangement of the film": 16, "lies over another that a wider search found at its site": 4, "relaxes to another structure in HSE06": 3}, "mean": {"r²SCAN": -0.33}, "standard_deviation": {"r²SCAN": 0.84}, "least": {"r²SCAN": -2.0}, "most": {"r²SCAN": 2.0}}, "the change from the perfect film in the number of the cell's O with an initial-state shift of over +0.8 eV at charge −1": {"values": 28, "how_many_of_those_are_of_a_form_that": {"is of a sort that usually isn't the lowest at this charge": 28, "relaxes to another structure in HSE06": 2, "leaves a lasting rearrangement of the film": 9}, "mean": {"r²SCAN": 0.0}, "standard_deviation": {"r²SCAN": 0.54}, "least": {"r²SCAN": -1.0}, "most": {"r²SCAN": 1.0}}}